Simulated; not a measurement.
{"formula": "Li4Be3(PO4)3Br", "space_group": "P-43n", "property": "piezoelectric response", "method": {"name": "r²SCAN, from the Berry phases and stresses of strained cells, the Born charges and the vibrations at Γ, at 0 K", "program": "dft", "known_error": "In our tests of r²SCAN on three crystals like wurtzite, d₃₃ was 2 to 20% from the measured one, and a soft crystal's coefficients, or those whose electrons' and atoms' parts largely cancel, can be much further off."}, "notes": ["The coefficients are the independent ones of one domain, in Voigt's notation, with x along a and y in the plane of a and b. e is for a held strain, and d for a free crystal. Both change sign in the inverted crystal.", "The remaining notes are on the crystal's structure and ground state.", "The gap in r²SCAN is typically 20 to 30% too narrow, by our tests."], "structure": {"cell": {"a": 8.07}, "sites": [["Li", "8e", 0.1828, 0.1828, 0.1828], ["Be", "6c", 0.25, 0.5, 0], ["P", "6d", 0.25, 0, 0.5], ["O", "24i", 0.0814, 0.3639, 0.6444], ["Br", "2a", 0, 0, 0]], "relaxed_in": "r²SCAN", "starting_structure": "a calculated one from the Materials Project"}, "values": {"largest_longitudinal_e_C_per_m2": 0.13, "largest_longitudinal_d_pC_per_N": 1.2, "largest_shear_d_pC_per_N": 2.0, "size_of_hydrostatic_d_pC_per_N": 0.0, "largest_longitudinal_g_mV_m_per_N": 25.6, "largest_thickness_coupling_k2_percent": 0.2, "largest_shear_thickness_coupling_k2_percent": 0.5, "largest_clamped_film_e31f_C_per_m2": 0.11, "largest_harvesting_figure_GPa": 0.26, "e_C_per_m2": {"e14": 0.11}, "d_pC_per_N": {"d14": 2.0}, "elastic_constants_GPa": {"C11": 123, "C12": 48.6, "C44": 54.1}}, "ground_state": {"method": "r²SCAN", "program": "dft", "energy_above_hull_meV_per_atom": 0, "magnetic_order": "none"}, "notes_on_the_results": {"notes": ["The longitudinal e is largest in size along [111], at +0.13 C/m². Of that, −0.25 comes from the electrons with the atoms held, and +0.38 from the atoms' shifts, to which the vibration at 1034 cm⁻¹ (61% O and 39% P, by kinetic energy) gives +0.32.", "A plate's most nearly longitudinal thickness vibration has a coupling k² of up to 0.2%, with the plate's normal along [111]. Along it, the static permittivity with the cell held is 5.1, and the stiffness against stretching is 146 GPa. A shear thickness vibration's k² is up to 0.5%, with the normal along [110]. Its motion is along (x, y, z) = (0.00, 0.00, 1.00), with an e of 0.11 C/m² in size and a stiffness at zero field of 54.1 GPa. The static permittivity along that normal is 5.1.", "In a film that its substrate holds in the plane, the transverse coefficient e₃₁,f, which is the charge on its faces for a stretch in the plane, is up to 0.11 C/m² in size, with the film's normal along [001]. With that normal, e₃₁,f is −0.11 C/m² for a stretch along (x, y, z) = (0.71, −0.71, 0.00), against +0.11 for one across that. Of the −0.11, +0.22 comes from the electrons with the atoms held, and −0.33 from the atoms' shifts, to which the vibration at 1034 cm⁻¹ (61% O and 39% P, by kinetic energy) gives −0.28. The harvesting figure e₃₁,f²/ε is up to 0.26 GPa, with the normal along [001], where the film's relative permittivity is 5.1.", "In size, the largest longitudinal d is 1.2 pC/N, along [111]. The largest voltage coefficient g of a plate with electrodes on its faces, which is d over the free crystal's permittivity, both along its normal, is 25.6 mV m/N, along [111]. The largest shear coefficient of any cut is 2.0 pC/N in size, with the field along [001], and the shear in the plane normal to the field. The crystal isn't polar, so an equal pressure on all sides gives no polarisation."]}, "run_times": {"this_property": ["r²SCAN DFPT Γ-point phonons, permittivity and Born charges with their ground state (46 atoms, 3×3×3 k-mesh, further k-points of its own for the field's response): 62 s on 16 vCPUs (AMD EPYC).", "r²SCAN single point with Berry-phase polarisation, 3 runs (46 atoms, 3×3×3 k-mesh): 17 to 32 s each on 4 vCPUs (AMD EPYC), summing to 73 s.", "Together these used 21 vCPU-minutes."]}}